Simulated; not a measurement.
{"formula": "La3AuSnS7", "space_group": "P6_3", "property": "relaxed structure and formation energy", "method": {"name": "r²SCAN", "program": "dft", "known_error": "On compounds other than oxides and halides in our tests, it missed measured formation enthalpies by 0.06 eV per atom and volumes by 1.6% on average. Its competing phases and elements may have used any of our builds. Put on one zero, their energies agreed within 0.13 meV per atom in nine of ten, but about one magnetic run in fifty ended in another state."}, "notes": ["A learned potential took the relaxation's first steps, and DFT finished it. No distortion of lower symmetry was looked for, except any that an order of spins or orbitals brings, so the crystal may be unstable against one.", "The values with spin–orbit coupling rest on a further run, with no atom moved. All the others leave it out.", "The hull is built from a list of measured and predicted phases of these elements, in the same method. Most of those were relaxed by a learned potential and then loosely by DFT, which in a few left the potential's cell as it was.", "In our tests the cohesive energies of 22 transition metals missed by 0.4 eV per atom on average, and a compound carries its elements' errors in proportion.", "A label such as S1 counts that element's sites, in the structure's order.", "Our list of phases has no other structure of this formula, so none was compared.", "The gap in r²SCAN is typically 20 to 30% too narrow, by our tests."], "values": {"formation_energy_eV_per_atom": -1.745, "energy_above_hull_meV_per_atom": 0, "cohesive_energy_eV_per_atom": 5.01, "band_gap_eV": 2.26, "gap_is_direct": true, "least_direct_gap_eV": 2.26, "density_g_per_cm3": 5.51, "volume_Å3_per_atom": 24.02, "magnetic_order": "none", "formation_energy_with_spin_orbit_eV_per_atom": -1.744, "band_gap_with_spin_orbit_eV": 2.19, "least_direct_gap_with_spin_orbit_eV": 2.19, "dimensions_of_bonding": 3, "is_polar": true, "nearest_neighbours_Å": {"Sn–S": 2.36, "Au–S": 2.43, "La–S": 2.93}, "neighbours": {"La": "8 S at 2.93 to 3.30 Å and 1 Au at 3.29 Å", "Au": "3 S at 2.43 Å, 2 Au at 3.05 Å and 3 La at 3.29 Å [AuS₃ trigonal plane]", "Sn": "4 S (1 at 2.36 and 3 at 2.41 Å) [SnS₄ tetrahedron, angles 103 to 115°]", "S1": "1 Sn at 2.36 Å and 3 La at 3.07 Å", "S2": "1 Sn at 2.41 Å and 3 La (1 at 2.95, 1 at 3.06 and 1 at 3.14 Å)", "S3": "1 Au at 2.43 Å and 4 La at 2.93 to 3.30 Å"}, "shortest_distances_of_other_pairs_Å": {"La–Sn": 3.83}, "lowest_mixture_of_other_formulas": [{"formula": "La2SnS5", "space_group": "Pbam", "share_of_atoms": 0.667, "formation_energy_eV_per_atom": -1.784, "structure_is_from": "the Materials Project"}, {"formula": "La2S3", "space_group": "Pnma", "share_of_atoms": 0.208, "formation_energy_eV_per_atom": -2.517, "structure_is_from": "the Materials Project"}, {"formula": "Au2S", "space_group": "Pn-3m", "share_of_atoms": 0.125, "formation_energy_eV_per_atom": -0.112, "structure_is_from": "the Materials Project"}], "energy_above_that_mixture_meV_per_atom": -17}, "structure": {"cell": {"a": 10.453, "c": 6.091}, "sites": [["La", "6c", 0.1312, 0.3579, 0], ["Au", "2a", 0, 0, 0.0366], ["Sn", "2b", "1/3", "2/3", 0.4216], ["S", "2b", "1/3", "2/3", 0.8089], ["S", "6c", 0.0947, 0.5776, 0.2548], ["S", "6c", 0.0996, 0.2656, 0.523]], "relaxed_in": "r²SCAN", "before_relaxation": {"source": "a guess, made by putting other elements into another crystal's structure, and relaxing or resizing it with learned potentials", "space_group": "P6_3", "cell": {"a": 10.416, "c": 6.132}, "sites": [["La", "6c", 0.1344, 0.3581, 0], ["Au", "2a", 0, 0, 0.0541], ["Sn", "2b", "1/3", "2/3", 0.423], ["S", "2b", "1/3", "2/3", 0.8088], ["S", "6c", 0.0938, 0.5757, 0.2561], ["S", "6c", 0.1032, 0.2676, 0.5327]]}}, "notes_on_the_results": {"notes": ["Through its 8 S, La shares faces with 2 La, edges with 4 La, 1 Au and 1 Sn, and corners with 6 La, 2 Au and 2 Sn. Through its 3 S, Au shares edges with 3 La, and corners with 6 La. Through its 4 S, Sn shares edges with 3 La, and corners with 6 La.", "The formation energy is relative to double hcp La, fcc Au, grey Sn and orthorhombic S₈.", "The relaxed crystal is itself among the listed phases, one built by analogy with a form of La₃CuSnS₇.", "No moments survive from a start with parallel spins.", "The band gap is direct, at a point near k = (0, 0, 0.33). Here k is in the reciprocal axes of the conventional cell."]}, "run_times": {"relaxation_and_ground_state": ["The learned potential PET-MAD, first guess at the structure, which DFT may not use (24 atoms): 14 s on 4 vCPUs (Intel Xeon).", "r²SCAN single point, 2 runs (24 atoms): 22 s (16 k-points) and 75 s (36 k-points, spin-polarised) on 4 vCPUs (AMD EPYC).", "r²SCAN single point (24 atoms, 96 k-points): 14 s on 16 vCPUs (AMD EPYC).", "r²SCAN relaxation (24 atoms, 36 k-points, 6 steps): 33 s on 16 vCPUs (AMD EPYC).", "r²SCAN single point with band energies, 2 runs (24 atoms, 36 k-points): 30 s (bands at 28 k-points) and 31 s (bands at 37 k-points) on 16 vCPUs (AMD EPYC).", "r²SCAN+SOC single point with band energies (24 atoms, 16 k-points, bands at 9 k-points): 46 s on 16 vCPUs (AMD EPYC).", "Together these used 48 vCPU-minutes."]}}